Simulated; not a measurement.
{"formula": "Sn2P2Se6", "space_group": "P2_1/c", "property": "relaxed structure and ground state", "method": {"name": "RPBE", "program": "dft", "in_general": "The crystal is relaxed with density functional theory in a plane-wave PAW code, using RPBE, a GGA functional, with spin. DFT starts from a learned potential's guess (PET-MAD or PET-OMat) where that lies near the starting structure, and from the starting structure too where the guess goes far. A few collinear magnetic orders are tried wherever a moment survives, and the relaxation keeps the starting symmetry unless such an order lowers it. All this is at 0 K, for perfectly ordered crystals, without zero-point energy, spin–orbit coupling, a Hubbard U or long-range dispersion forces."}, "notes": ["Its formula, as written here, counts as 2 formula units."], "values": {"volume_Å3_per_atom": 46.36, "density_g_per_cm3": 2.77, "formation_energy_eV_per_atom": -0.235, "band_gap_eV": 2.0, "least_direct_gap_eV": 2.04, "magnetic_order": "none"}, "structure": {"cell": {"a": 7.394, "b": 9.135, "c": 14.645, "beta": 110.39}, "sites": [["Sn", "4e", 0.2425, 0.0447, 0.3491], ["P", "4e", 0.0725, 0.5967, 0.0501], ["Se", "4e", 0.1665, 0.246, 0.968], ["Se", "4e", 0.301, 0.6745, 0.9958], ["Se", "4e", 0.1627, -0.0104, 0.6998]], "relaxed_in": "RPBE", "starting_structure": "a measured one from the Crystallography Open Database", "before_relaxation": {"space_group": "P2_1/c", "cell": {"a": 6.81, "b": 7.679, "c": 11.706, "beta": 124.47}, "sites": [["Sn", "4e", 0.2158, 0.1251, 0.254], ["P", "4e", 0.1249, 0.6062, 0.0649], ["Se", "4e", 0.1083, 0.1916, 0.944], ["Se", "4e", 0.2862, 0.6979, 0.9585], ["Se", "4e", 0.3787, 0.0075, 0.7693]]}}, "measured": ["The calculation began from the structure of COD 1540830 (Soviet Physics, Crystallography 33, 761, 1988)."], "notes_on_the_results": {"notes": ["Relaxed Sn₂P₂Se₆ (its formula unit is taken as SnPSe₃): space group P2_1/c, 20 atoms in the primitive cell, 46.36 Å³ per atom, 2.77 g/cm³", "Neighbours: Sn has 3 Se (1 at 2.77, 1 at 2.84 and 1 at 2.86 Å) [SnSe₃ trigonal pyramid]. P has 3 Se (1 at 2.20 and 2 at 2.22 Å) and 1 P at 2.31 Å. Se1 has 1 P at 2.22 Å and 1 Sn at 2.77 Å (P–Se–Sn 79°). Se2 has 1 P at 2.22 Å and 1 Sn at 2.86 Å (P–Se–Sn 96°). Se3 has 1 P at 2.20 Å and 1 Sn at 2.84 Å (P–Se–Sn 77°). The shortest Sn–P distance is 3.20 Å.", "The strongest bonds, judged by their lengths, form separate Sn₂P₂Se₆ groups, and the shortest contact between those is Sn–Se at 3.55 Å.", "DFT ends in this structure from the starting structure.", "Formation energy: −0.235 eV per atom, from grey Sn (space group Fd-3m), black P (space group Cmce; measured enthalpies usually start from red P or else from white P, which lies higher) and trigonal Se (space group P3_121).", "Magnetism: no moments survive from a start with parallel spins.", "Band gap (RPBE): 2.00 eV, indirect, from Γ to a point near k = (0, 0.33, 0). At their nearest, the two edges' k-points lie 0.23 Å⁻¹ apart. The least direct gap is 2.04 eV, at a point near k = (0, 0.2, 0). Here k is in the reciprocal axes of the conventional cell."]}, "run_times": {"this_calculation": ["RPBE single point, 2 runs (20 atoms, 24 k-points, spin-polarised): 40 to 41 s each on 4 vCPUs (AMD EPYC).", "RPBE relaxation, 7 runs (20 atoms): from 5 s (12 k-points, 2 steps) to 44 s (24 k-points, 18 steps) on 16 vCPUs, summing to 2.2 min.", "RPBE relaxation (20 atoms, 12 k-points, 21 steps): 72 s on 4 vCPUs (AMD EPYC).", "RPBE single point with band energies, 2 runs (20 atoms, 12 k-points): 11 s (bands at 31 k-points) and 23 s (bands at 81 k-points) on 16 vCPUs (Intel Xeon).", "Together these used 54 vCPU-minutes."]}}